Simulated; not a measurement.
{"series": "Core levels after adsorption of MoF6 on the close-packed faces of bare metals", "what_changes": "the metal", "about": "These values are gathered from the members' own records, and the series may have further members that aren't given here. A pair of members is compared in the methods that have both. The methods disagree on it if two put it in opposite orders, each by more than any stated margin, and it's otherwise too close to tell if one is within that margin. Signs are counted likewise. A percentage is null where the mean size is within the margin. Agreement between methods doesn't show that they're right.", "quantities": [{"quantity": "Mo 3d5/2 binding energy from the Fermi level, in eV", "methods_and_checks": ["Plane-wave PAW DFT in VASP 6.6.1, as the difference of total energies with and without a core hole, corrected on a surface for the hole's periodic images. Each functional takes the same structure, which r²SCAN+rVV10 in our DFT code relaxed, mostly from a learned potential's proposal. Each element's binding energies are tied to one measured line, so the functionals' agreement on their size shows little, and it's their changes between members that test them. The runs have a frozen core, and on our test molecules r²SCAN's 2p shifts of Al, Si, P and S were on average 6 to 7% larger than all-electron PySCF's, by up to 0.6 eV, and some metals' were off by as large a share or more. A small shift whose initial- and final-state parts nearly cancel can be off by a larger one. A member with unlike atoms of an element gives the sort that its note names. Unless the quantity names an element, that atom can be of another element from one member to the next, as the one that binds comes first. Outside metals each face has its own zero, its vacuum level, so a change of binding energy between faces includes that of their potentials, and spectra wouldn't show it as it stands. Members can differ in their site and coverage, and their own records have the known errors."], "members": [{"member": "bare Al(111)", "note": "3d5/2 of Mo in MoF6, bonded to 6 F; its own record has a doubt; its sort is unchecked against measurements", "r²SCAN": 229.25, "RPBE": 229.31, "PBEsol": 229.34}, {"member": "bare Co(0001)", "note": "3d5/2 of Mo in MoF6, bonded to 6 F; its own record has a doubt; its sort is unchecked against measurements", "r²SCAN": 229.88, "RPBE": 229.99, "PBEsol": 230.08}, {"member": "bare Cu(111)", "note": "3d5/2 of Mo in MoF6, bonded to 6 F; its own record has a doubt; its sort is unchecked against measurements", "r²SCAN": 229.99, "RPBE": 230.07, "PBEsol": 230.15}, {"member": "bare Mo(110)", "note": "3d5/2 of Mo in MoF6, bonded to 6 F; its own record has a doubt; its sort is unchecked against measurements", "r²SCAN": 229.88, "RPBE": 229.91, "PBEsol": 229.94}, {"member": "bare Ru(0001)", "note": "3d5/2 of Mo in MoF6, bonded to 6 F, and to Ru of the surface; its sort is unchecked against measurements", "r²SCAN": 230.41, "RPBE": 230.26, "PBEsol": 230.27}, {"member": "bare Rh(111)", "note": "3d5/2 of Mo in MoF6, bonded to 6 F, and to Rh of the surface; its sort is unchecked against measurements", "r²SCAN": 230.87, "RPBE": 230.66, "PBEsol": 230.64}, {"member": "bare W(110)", "note": "3d5/2 of Mo in MoF6, bonded to 6 F; its own record has a doubt; its sort is unchecked against measurements", "r²SCAN": 229.63, "RPBE": 229.65, "PBEsol": 229.72}, {"member": "bare Ir(111)", "note": "3d5/2 of Mo in MoF6, bonded to 6 F, and to Ir of the surface; its own record has a doubt; its sort is unchecked against measurements", "r²SCAN": 230.88, "RPBE": 230.64, "PBEsol": 230.63}], "agreement": {"margin": 0.1, "all methods": {"on_each_member's_sign": {"agree": 8, "disagree": 0}, "on_each_pair's_order": {"agree": 25, "disagree": 0, "too_close_to_tell": 3}}, "RPBE against r²SCAN": {"on_each_member's_sign": {"agree": 8, "disagree": 0}, "on_each_pair's_order": {"agree": 25, "disagree": 0, "too_close_to_tell": 3}, "mean_difference": -0.0375, "mean_absolute_difference_as_percent_of_the_mean_size": 0.0, "mean_absolute_difference_in_changes_between_members_as_percent_of_their_mean_size": 23.5}, "PBEsol against r²SCAN": {"on_each_member's_sign": {"agree": 8, "disagree": 0}, "on_each_pair's_order": {"agree": 25, "disagree": 0, "too_close_to_tell": 3}, "mean_difference": -0.0025, "mean_absolute_difference_as_percent_of_the_mean_size": 0.1, "mean_absolute_difference_in_changes_between_members_as_percent_of_their_mean_size": 30.1}}}, {"quantity": "shift from free MoF6's Mo bonded to 6 F, in eV", "methods_and_checks": ["Plane-wave PAW DFT in VASP 6.6.1, as the difference of total energies with and without a core hole, corrected on a surface for the hole's periodic images. Each functional takes the same structure, which r²SCAN+rVV10 in our DFT code relaxed, mostly from a learned potential's proposal. Each element's binding energies are tied to one measured line, so the functionals' agreement on their size shows little, and it's their changes between members that test them. The runs have a frozen core, and on our test molecules r²SCAN's 2p shifts of Al, Si, P and S were on average 6 to 7% larger than all-electron PySCF's, by up to 0.6 eV, and some metals' were off by as large a share or more. A small shift whose initial- and final-state parts nearly cancel can be off by a larger one. A member with unlike atoms of an element gives the sort that its note names. Unless the quantity names an element, that atom can be of another element from one member to the next, as the one that binds comes first. Outside metals each face has its own zero, its vacuum level, so a change of binding energy between faces includes that of their potentials, and spectra wouldn't show it as it stands. Members can differ in their site and coverage, and their own records have the known errors."], "members": [{"member": "bare Al(111)", "note": "3d5/2 of Mo in MoF6, bonded to 6 F; counted from free MoF6's Mo bonded to 6 F; its own record has a doubt; its sort is unchecked against measurements", "r²SCAN": -10.35, "RPBE": -9.64, "PBEsol": -9.47}, {"member": "bare Co(0001)", "note": "3d5/2 of Mo in MoF6, bonded to 6 F; counted from free MoF6's Mo bonded to 6 F; its own record has a doubt; its sort is unchecked against measurements", "r²SCAN": -8.77, "RPBE": -8.14, "PBEsol": -7.73}, {"member": "bare Cu(111)", "note": "3d5/2 of Mo in MoF6, bonded to 6 F; counted from free MoF6's Mo bonded to 6 F; its own record has a doubt; its sort is unchecked against measurements", "r²SCAN": -8.83, "RPBE": -8.24, "PBEsol": -7.84}, {"member": "bare Mo(110)", "note": "3d5/2 of Mo in MoF6, bonded to 6 F; counted from free MoF6's Mo bonded to 6 F; its own record has a doubt; its sort is unchecked against measurements", "r²SCAN": -9.16, "RPBE": -8.56, "PBEsol": -8.23}, {"member": "bare Ru(0001)", "note": "3d5/2 of Mo in MoF6, bonded to 6 F, and to Ru of the surface; counted from free MoF6's Mo bonded to 6 F; its sort is unchecked against measurements", "r²SCAN": -8.22, "RPBE": -7.79, "PBEsol": -7.47}, {"member": "bare Rh(111)", "note": "3d5/2 of Mo in MoF6, bonded to 6 F, and to Rh of the surface; counted from free MoF6's Mo bonded to 6 F; its sort is unchecked against measurements", "r²SCAN": -7.66, "RPBE": -7.29, "PBEsol": -6.98}, {"member": "bare W(110)", "note": "3d5/2 of Mo in MoF6, bonded to 6 F; counted from free MoF6's Mo bonded to 6 F; its own record has a doubt; its sort is unchecked against measurements", "r²SCAN": -9.12, "RPBE": -8.58, "PBEsol": -8.28}, {"member": "bare Ir(111)", "note": "3d5/2 of Mo in MoF6, bonded to 6 F, and to Ir of the surface; counted from free MoF6's Mo bonded to 6 F; its own record has a doubt; its sort is unchecked against measurements", "r²SCAN": -7.23, "RPBE": -6.93, "PBEsol": -6.63}], "agreement": {"margin": 0.1, "all methods": {"on_each_member's_sign": {"agree": 8, "disagree": 0}, "on_each_pair's_order": {"agree": 26, "disagree": 0, "too_close_to_tell": 2}}, "RPBE against r²SCAN": {"on_each_member's_sign": {"agree": 8, "disagree": 0}, "on_each_pair's_order": {"agree": 26, "disagree": 0, "too_close_to_tell": 2}, "mean_difference": 0.521, "mean_absolute_difference_as_percent_of_the_mean_size": 6.0, "mean_absolute_difference_in_changes_between_members_as_percent_of_their_mean_size": 14.7}, "PBEsol against r²SCAN": {"on_each_member's_sign": {"agree": 8, "disagree": 0}, "on_each_pair's_order": {"agree": 26, "disagree": 0, "too_close_to_tell": 2}, "mean_difference": 0.839, "mean_absolute_difference_as_percent_of_the_mean_size": 9.7, "mean_absolute_difference_in_changes_between_members_as_percent_of_their_mean_size": 16.2}}}, {"quantity": "F 1s binding energy from the Fermi level, in eV", "methods_and_checks": ["Plane-wave PAW DFT in VASP 6.6.1, as the difference of total energies with and without a core hole, corrected on a surface for the hole's periodic images. Each functional takes the same structure, which r²SCAN+rVV10 in our DFT code relaxed, mostly from a learned potential's proposal. Each element's binding energies are tied to one measured line, so the functionals' agreement on their size shows little, and it's their changes between members that test them. The runs have a frozen core, and on our test molecules r²SCAN's 2p shifts of Al, Si, P and S were on average 6 to 7% larger than all-electron PySCF's, by up to 0.6 eV, and some metals' were off by as large a share or more. A small shift whose initial- and final-state parts nearly cancel can be off by a larger one. A member with unlike atoms of an element gives the sort that its note names. Unless the quantity names an element, that atom can be of another element from one member to the next, as the one that binds comes first. Outside metals each face has its own zero, its vacuum level, so a change of binding energy between faces includes that of their potentials, and spectra wouldn't show it as it stands. Members can differ in their site and coverage, and their own records have the known errors."], "members": [{"member": "bare Al(111)", "note": "1s of F in MoF6, bonded to Mo, and to Al of the surface; its sort is unchecked against measurements", "r²SCAN": 685.31, "RPBE": 685.19, "PBEsol": 685.36}, {"member": "bare Co(0001)", "note": "1s of F in MoF6, bonded to Mo, and to Co of the surface; its own record has a doubt; its sort is unchecked against measurements", "r²SCAN": 683.96, "RPBE": 684.01, "PBEsol": 684.19}, {"member": "bare Cu(111)", "note": "1s of F in MoF6, bonded to Mo, and to Cu of the surface; its sort is unchecked against measurements", "r²SCAN": 683.86, "RPBE": 683.89, "PBEsol": 684.04}, {"member": "bare Mo(110)", "note": "1s of F in MoF6, bonded to Mo, and to Mo of the surface; the mean of 2 at 684.29 and 2 at 684.96 in r²SCAN; its sort is unchecked against measurements", "r²SCAN": 684.62, "RPBE": 684.56, "PBEsol": 684.7}, {"member": "bare Ru(0001)", "note": "1s of F in MoF6, bonded to Mo, and to Ru of the surface; the mean of 2 at 683.23 and 3 at 683.95 in r²SCAN; its sort is unchecked against measurements", "r²SCAN": 683.66, "RPBE": 683.66, "PBEsol": 683.8}, {"member": "bare Rh(111)", "note": "1s of F in MoF6, bonded to Mo, and to Rh of the surface; its sort is unchecked against measurements", "r²SCAN": 683.08, "RPBE": 683.08, "PBEsol": 683.21}, {"member": "bare W(110)", "note": "1s of F in MoF6, bonded to Mo, and to 2 W of the surface; its own record has a doubt; its sort is unchecked against measurements", "r²SCAN": 684.81, "RPBE": 684.8, "PBEsol": 684.98}, {"member": "bare Ir(111)", "note": "1s of F in MoF6, bonded to Mo, and to Ir of the surface; its own record has a doubt; its sort is unchecked against measurements", "r²SCAN": 682.97, "RPBE": 682.98, "PBEsol": 683.13}], "agreement": {"margin": 0.1, "all methods": {"on_each_member's_sign": {"agree": 8, "disagree": 0}, "on_each_pair's_order": {"agree": 26, "disagree": 0, "too_close_to_tell": 2}}, "RPBE against r²SCAN": {"on_each_member's_sign": {"agree": 8, "disagree": 0}, "on_each_pair's_order": {"agree": 26, "disagree": 0, "too_close_to_tell": 2}, "mean_difference": -0.0125, "mean_absolute_difference_as_percent_of_the_mean_size": 0.0, "mean_absolute_difference_in_changes_between_members_as_percent_of_their_mean_size": 6.1}, "PBEsol against r²SCAN": {"on_each_member's_sign": {"agree": 8, "disagree": 0}, "on_each_pair's_order": {"agree": 26, "disagree": 0, "too_close_to_tell": 2}, "mean_difference": 0.143, "mean_absolute_difference_as_percent_of_the_mean_size": 0.0, "mean_absolute_difference_in_changes_between_members_as_percent_of_their_mean_size": 6.8}}}, {"quantity": "shift from free MoF6's F bonded to Mo, in eV", "methods_and_checks": ["Plane-wave PAW DFT in VASP 6.6.1, as the difference of total energies with and without a core hole, corrected on a surface for the hole's periodic images. Each functional takes the same structure, which r²SCAN+rVV10 in our DFT code relaxed, mostly from a learned potential's proposal. Each element's binding energies are tied to one measured line, so the functionals' agreement on their size shows little, and it's their changes between members that test them. The runs have a frozen core, and on our test molecules r²SCAN's 2p shifts of Al, Si, P and S were on average 6 to 7% larger than all-electron PySCF's, by up to 0.6 eV, and some metals' were off by as large a share or more. A small shift whose initial- and final-state parts nearly cancel can be off by a larger one. A member with unlike atoms of an element gives the sort that its note names. Unless the quantity names an element, that atom can be of another element from one member to the next, as the one that binds comes first. Outside metals each face has its own zero, its vacuum level, so a change of binding energy between faces includes that of their potentials, and spectra wouldn't show it as it stands. Members can differ in their site and coverage, and their own records have the known errors."], "members": [{"member": "bare Al(111)", "note": "1s of F in MoF6, bonded to Mo, and to Al of the surface; counted from free MoF6's F bonded to Mo; its sort is unchecked against measurements", "r²SCAN": -3.77, "RPBE": -3.73, "PBEsol": -3.63}, {"member": "bare Co(0001)", "note": "1s of F in MoF6, bonded to Mo, and to Co of the surface; counted from free MoF6's F bonded to Mo; its own record has a doubt; its sort is unchecked against measurements", "r²SCAN": -4.17, "RPBE": -4.09, "PBEsol": -3.8}, {"member": "bare Cu(111)", "note": "1s of F in MoF6, bonded to Mo, and to Cu of the surface; counted from free MoF6's F bonded to Mo; its sort is unchecked against measurements", "r²SCAN": -4.43, "RPBE": -4.38, "PBEsol": -4.13}, {"member": "bare Mo(110)", "note": "1s of F in MoF6, bonded to Mo, and to Mo of the surface; the mean of 2 at -4.22 and 2 at -3.55 in r²SCAN; counted from free MoF6's F bonded to Mo; its sort is unchecked against measurements", "r²SCAN": -3.88, "RPBE": -3.88, "PBEsol": -3.66}, {"member": "bare Ru(0001)", "note": "1s of F in MoF6, bonded to Mo, and to Ru of the surface; the mean of 2 at -4.86 and 3 at -4.14 in r²SCAN; counted from free MoF6's F bonded to Mo; its sort is unchecked against measurements", "r²SCAN": -4.43, "RPBE": -4.35, "PBEsol": -4.12}, {"member": "bare Rh(111)", "note": "1s of F in MoF6, bonded to Mo, and to Rh of the surface; counted from free MoF6's F bonded to Mo; its sort is unchecked against measurements", "r²SCAN": -4.92, "RPBE": -4.84, "PBEsol": -4.59}, {"member": "bare W(110)", "note": "1s of F in MoF6, bonded to Mo, and to 2 W of the surface; counted from free MoF6's F bonded to Mo; its own record has a doubt; its sort is unchecked against measurements", "r²SCAN": -3.42, "RPBE": -3.4, "PBEsol": -3.2}, {"member": "bare Ir(111)", "note": "1s of F in MoF6, bonded to Mo, and to Ir of the surface; counted from free MoF6's F bonded to Mo; its own record has a doubt; its sort is unchecked against measurements", "r²SCAN": -4.61, "RPBE": -4.55, "PBEsol": -4.32}], "agreement": {"margin": 0.1, "all methods": {"on_each_member's_sign": {"agree": 8, "disagree": 0}, "on_each_pair's_order": {"agree": 26, "disagree": 0, "too_close_to_tell": 2}}, "RPBE against r²SCAN": {"on_each_member's_sign": {"agree": 8, "disagree": 0}, "on_each_pair's_order": {"agree": 27, "disagree": 0, "too_close_to_tell": 1}, "mean_difference": 0.0513, "mean_absolute_difference_as_percent_of_the_mean_size": 1.2, "mean_absolute_difference_in_changes_between_members_as_percent_of_their_mean_size": 6.0}, "PBEsol against r²SCAN": {"on_each_member's_sign": {"agree": 8, "disagree": 0}, "on_each_pair's_order": {"agree": 26, "disagree": 0, "too_close_to_tell": 2}, "mean_difference": 0.272, "mean_absolute_difference_as_percent_of_the_mean_size": 6.5, "mean_absolute_difference_in_changes_between_members_as_percent_of_their_mean_size": 14.7}}}, {"quantity": "shift from the substrate's own line, of a surface atom that the species has changed, in eV", "methods_and_checks": ["Plane-wave PAW DFT in VASP 6.6.1, as the difference of total energies with and without a core hole, corrected on a surface for the hole's periodic images. Each functional takes the same structure, which r²SCAN+rVV10 in our DFT code relaxed, mostly from a learned potential's proposal. Each element's binding energies are tied to one measured line, so the functionals' agreement on their size shows little, and it's their changes between members that test them. The runs have a frozen core, and on our test molecules r²SCAN's 2p shifts of Al, Si, P and S were on average 6 to 7% larger than all-electron PySCF's, by up to 0.6 eV, and some metals' were off by as large a share or more. A small shift whose initial- and final-state parts nearly cancel can be off by a larger one. A member with unlike atoms of an element gives the sort that its note names. Unless the quantity names an element, that atom can be of another element from one member to the next, as the one that binds comes first. Outside metals each face has its own zero, its vacuum level, so a change of binding energy between faces includes that of their potentials, and spectra wouldn't show it as it stands. Members can differ in their site and coverage, and their own records have the known errors."], "members": [{"member": "bare Al(111)", "note": "2p3/2 of surface Al bonded to 9 Al, and to F of the species; its sort is unchecked against measurements", "r²SCAN": 0.51, "RPBE": 0.53, "PBEsol": 0.52}, {"member": "bare Co(0001)", "note": "2p3/2 of surface Co bonded to 9 Co, and to F of the species; its own record has a doubt; its sort is unchecked against measurements", "r²SCAN": -0.15, "RPBE": -0.18, "PBEsol": -0.17}, {"member": "bare Cu(111)", "note": "2p3/2 of surface Cu bonded to 9 Cu, and to F of the species; its sort is unchecked against measurements", "r²SCAN": -0.37, "RPBE": -0.38, "PBEsol": -0.37}, {"member": "bare Mo(110)", "note": "3d5/2 of surface Mo bonded to 10 Mo, and to F of the species; its sort is unchecked against measurements", "r²SCAN": -0.09, "RPBE": -0.1, "PBEsol": -0.08}, {"member": "bare Ru(0001)", "note": "3d5/2 of surface Ru bonded to 9 Ru, and to F and Mo of the species; its sort is unchecked against measurements", "r²SCAN": -0.04, "RPBE": -0.04, "PBEsol": -0.04}, {"member": "bare Rh(111)", "note": "3d5/2 of surface Rh bonded to 9 Rh, and to F of the species; its sort is unchecked against measurements", "r²SCAN": -0.3, "RPBE": -0.32, "PBEsol": -0.3}, {"member": "bare W(110)", "note": "4f7/2 of surface W bonded to 10 W, and to F of the species; its own record has a doubt; its sort is unchecked against measurements", "r²SCAN": 0.05, "RPBE": 0.04, "PBEsol": 0.06}, {"member": "bare Ir(111)", "note": "4f7/2 of surface Ir bonded to 9 Ir, and to F of the species; its own record has a doubt; its sort is unchecked against measurements", "r²SCAN": -0.11, "RPBE": -0.12, "PBEsol": -0.1}], "agreement": {"margin": 0.1, "all methods": {"on_each_member's_sign": {"agree": 4, "disagree": 0, "too_close_to_tell": 4}, "on_each_pair's_order": {"agree": 21, "disagree": 0, "too_close_to_tell": 7}}, "RPBE against r²SCAN": {"on_each_member's_sign": {"agree": 5, "disagree": 0, "too_close_to_tell": 3}, "on_each_pair's_order": {"agree": 21, "disagree": 0, "too_close_to_tell": 7}, "mean_difference": -0.00875, "mean_absolute_difference_as_percent_of_the_mean_size": 6.8, "mean_absolute_difference_in_changes_between_members_as_percent_of_their_mean_size": 5.4}, "PBEsol against r²SCAN": {"on_each_member's_sign": {"agree": 4, "disagree": 0, "too_close_to_tell": 4}, "on_each_pair's_order": {"agree": 21, "disagree": 0, "too_close_to_tell": 7}, "mean_difference": 0.0025, "mean_absolute_difference_as_percent_of_the_mean_size": 3.7, "mean_absolute_difference_in_changes_between_members_as_percent_of_their_mean_size": 3.6}}}]}